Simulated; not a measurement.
{"property": "capture of carriers at a defect's level", "host": "β-Si₃N₄", "formula": "Si3N4", "space_group": "P6_3/m", "defect": "Hg on a site of Si", "symbol": "Hg_Si", "level": "(-1/-2)", "series": ["Capture at the levels of Hg_Si in β-Si₃N₄", "Capture at the (-1/-2) level of Hg_Si in β-Si₃N₄, alone and with a neighbouring defect", "Capture at the (-1/-2) level of defects on a site of Si in β-Si₃N₄", "Capture at the (-1/-2) level of Hg on a cation's site, in several hosts"], "method": "Every value is calculated by DFT, and not measured, in our plane-wave PAW DFT code. Each is under its method's name: the screened hybrid HSE06; DD-r²SCAN, which is r²SCAN with a share of 1/ε∞ = 0.248 of unscreened exact exchange; the middle-range hybrid HISS; or plain r²SCAN, whose gap is too narrow. The cell has 168 sites, on r²SCAN's lattice, with one mean-value k-point and smooth cutoffs centred on 480 eV (HSE06 and HISS) and 510 eV (DD-r²SCAN and r²SCAN). Each charge's start came from a search of many sites, shapes and spins in r²SCAN and HSE06. HSE06 relaxed those starts. To find two states that a downhill path joins, one charge's structure is then given the other charge and relaxed. Each method relaxed both states at those spins, and followed each along the line through the minima, with closed shells kept unpolarised. Lower electronic states were searched for at both minima's structures, and not at the other points. The points take a looser SCF tolerance than the default, which moved a test's energy by under 0.2 meV. Where the carrier leaves its orbital on the defect, the difference of the two curves is extended as a straight line. Levels have Kumagai and Oba's correction (Phys. Rev. B 89, 195205), and count from that method's own band edges. The ions beyond the cell are added, as a second vibration that a point charge displaces, to the relaxation energies, Huang–Rhys factors, light, barriers and cross-sections. Cross-sections follow Alkauskas, Yan and Van de Walle (Phys. Rev. B 90, 075202), on each method's anharmonic curves. All take HSE06's electron–phonon coupling with the bands within 26 meV of the edge, uncorrected for the cell's charge, and a point charge's Sommerfeld factor at HSE06's harmonic mean mass. That analysis is by our own code. There is no spin–orbit coupling, dispersion term, vibrational entropy or narrowing of the gap by vibrations.", "lab_check": {"result": "This kind missed most of the marks that were set before it was compared with measurements. Only its levels passed. The figures are HSE06's, mostly for Si, Ge and GaN, and no gate oxide or silicon nitride was checked.", "levels": "Passed in HSE06 and DD-r²SCAN, and missed in the other two. 55 of 57 were found, and missed by 0.13 eV on average (10% of the gap), and by up to 0.67. DD-r²SCAN's missed by 0.13, HISS's by 0.18 and r²SCAN's by 0.28. Differences within a host missed by 0.14 eV, which is 90% of their mean size, though those over 0.2 eV had the right sign in 93% of pairs. The only three in oxides (Ga₂O₃ and ZnO) were all about 0.4 eV too shallow (34 to 71% of their depth). HSE06's gaps of GaN and AlN are 8% too narrow, and the other hybrids' 5 to 16% too wide. Oxides' gaps may be further off.", "relaxation_energies": "Missed. 20 were too large by 0.17 eV on average (53% of the measured mean), as an offset and not a factor, and the other hybrids' were larger still. In GaN about 0.07 eV of that comes from how the measured ones are defined. Changes within a host were good to 28%, and those over 0.1 eV had the right sign in 96% of pairs. Ten phonon energies were 37% too low, largely as they leave out the ions beyond the cell.", "light": "Missed. All 16 energies were too low, by 0.45 eV on average (17%; DD-r²SCAN's missed by 12% and HISS's by 11%) and by up to 1.3 in ZnO, though changes over 0.2 eV within a host all had the right sign. Ten widths in GaN were within 11% on average, but their order was unreliable.", "cross_sections": "Missed badly. 30 of 44 got a value. The 16 that release under three times their relaxation energy were off by a median factor of 10, and by up to 10⁵. The other 14 were off by a median factor of about 6,000, and by up to 10¹⁰ or more, nearly all too low, as were all 7 at attractive centres.", "barriers": "Missed. The cross-sections' own had a value for only 11, which missed by 0.02 eV on average, or as much as their size. Of the 16 classical barriers on the curves, 8 were under 0.1 eV, and the rest were 0.12 to 2.3 eV. So a high barrier or a small cross-section here doesn't show that the real capture is slow."}, "known_error": "A random sample, of 69 levels of 25 defects, was repeated in HSE06 in a cell about twice as large, at one k-point. In gaps over 2 eV the levels moved by 0.3% of the gap on average, the relaxation energies by 1.5% of their mean and the barriers by 5% of theirs. In narrower gaps those were 1.3%, 7% and 27%, the last mostly in a few cases. Cross-sections typically moved under twofold, but at worst by over 10⁵ (in Ge). By the later, fuller set of those repeats, about one in nine distances between the minima, and one in seven Huang–Rhys factors, moved by 10% or more. Searching 26 crossings in all coordinates changed their barriers by about 20% of their mean, and lowered 5 by over 0.1 eV. In a small cell, VASP's HSE06 repeated 172 sums of the two relaxation energies to 0.3% of their mean in the wider gaps, and to 0.5% in the narrower. In one more it ended in another electronic state, and was 55% higher. A barrier that rests on an extended curve is rough. Searching 47 defects again, with three times the random moves, found a state that was over 0.1 eV lower at 5 of their 154 stable charges (3%), all in oxides.", "definitions": "Q is the mass-weighted distance along the straight line from the higher charge's minimum (x = 0) to the lower's (x = 1). A charge's relaxation energy is its energy at the other's structure above its own minimum. Its phonon energy is from the cell's curvature along Q about that minimum, and its Huang–Rhys factor counts the phonons in its relaxation. A barrier on the curves is the least classical energy at which the two states meet, with the carrier at its band's edge. Tunnelling or a crossing off the line can make a real activation energy far lower, and a repulsive centre's field adds to it. Marcus's is (released − λ)²/4λ, for the mean relaxation energy λ, where the two are within twofold. A capture is inverted if it releases more than the final charge's relaxation energy. Light's energies are vertical ones, between the level and that band's edge. They're given where they lie in the gap and both charges keep the carrier on the defect, and don't show that it glows. A width is at half height, for a Gaussian. It takes one vibration along the line for all those in the cell, and so is narrower than they would give wherever soft and stiff ones both take part. A cross-section is for direct capture by many phonons alone, into one final structure, and is the coefficient over √(3kT/m), with the density-of-states mass. It leaves out capture through excited or hydrogen-like states, other vibrations, Auger capture and light, so a real one can be far larger. The carrier is taken to be in its band, though many oxides trap holes by themselves. A host's atom between the sites, with an empty site beside it, has sometimes just swung aside by about 1 Å, with its bonds whole. A small v is a vacancy.", "band_gap_eV": {"HSE06": 5.77, "DD-r²SCAN": 6.95, "HISS": 6.62, "r²SCAN": 4.99}, "level_above_valence_band_eV": {"HSE06": 1.54, "DD-r²SCAN": 2.05, "HISS": 1.91, "r²SCAN": 1.14}, "distance_between_the_minima_u½Å": {"HSE06": 0.94, "DD-r²SCAN": 1.3, "HISS": 1.47, "r²SCAN": 0.76}, "longest_move_of_an_atom_Å": {"HSE06": 0.08, "DD-r²SCAN": 0.09, "HISS": 0.09, "r²SCAN": 0.07}, "part_of_each_relaxation_energy_from_ions_beyond_the_cell_eV": 0.21, "states": [{"charge": -1, "net_spin_μB": 1, "structure_in_HSE06": "One Hg lies on a 4-fold site of Si, with 4 N at 2.07 to 2.16 Å.", "relaxation_energy_eV": {"HSE06": 0.53, "DD-r²SCAN": 0.58, "HISS": 0.61, "r²SCAN": 0.46}, "phonon_energy_meV": {"HSE06": 55, "DD-r²SCAN": 43, "HISS": 39, "r²SCAN": 62}, "Huang_Rhys_factor": {"HSE06": 7.4, "DD-r²SCAN": 10.0, "HISS": 12.0, "r²SCAN": 5.6}}, {"charge": -2, "net_spin_μB": 0, "structure_in_HSE06": "One Hg lies on a 4-fold site of Si, with 4 N at 2.09 to 2.15 Å.", "relaxation_energy_eV": {"HSE06": 0.57, "DD-r²SCAN": 0.66, "HISS": 0.69, "r²SCAN": 0.5}, "phonon_energy_meV": {"HSE06": 60, "DD-r²SCAN": 48, "HISS": 44, "r²SCAN": 66}, "Huang_Rhys_factor": {"HSE06": 7.7, "DD-r²SCAN": 11.0, "HISS": 13.0, "r²SCAN": 6.0}}], "electron_capture": {"reaction": "Hg_Si(-1) + e⁻ → Hg_Si(-2)", "centre": "repulsive", "energy_released_eV": {"HSE06": 4.23, "DD-r²SCAN": 4.9, "HISS": 4.72, "r²SCAN": 3.85}, "barrier_on_the_curves_eV": {"HSE06": "over 2.5", "DD-r²SCAN": "over 2.5", "HISS": "over 2.5", "r²SCAN": "over 2.5"}, "Marcus's_barrier_eV": {"HSE06": "over 2.5", "DD-r²SCAN": "over 2.5", "HISS": "over 2.5", "r²SCAN": "over 2.5"}, "emitted_light_eV": {"HSE06": 3.66, "DD-r²SCAN": 4.24, "HISS": 4.03, "r²SCAN": 3.35}, "its_width_at_0_K_eV": {"HSE06": 0.52, "DD-r²SCAN": 0.52, "HISS": 0.52, "r²SCAN": 0.51}, "absorbed_light_that_frees_the_carrier_eV": {"HSE06": 4.76, "DD-r²SCAN": 5.48, "HISS": 5.33, "r²SCAN": 4.31}, "doubts_on_the_cross_section": "In HSE06 the capture releases over three times its relaxation energy, where one vibration gives far too little, and other routes usually take over.", "direct_multiphonon_cross_section_at_300_K_cm²": {"HSE06": "under 1e-24", "DD-r²SCAN": "under 1e-24", "HISS": "under 1e-24", "r²SCAN": "under 1e-24"}, "in_HSE06": {"coupling_eV_per_u½Å": 0.0037, "coupling_taken_at": "Hg_Si(-2)", "Sommerfeld_factor_at_300_K": 0.0019}}, "hole_capture": {"reaction": "Hg_Si(-2) + h⁺ → Hg_Si(-1)", "centre": "attractive", "energy_released_eV": {"HSE06": 1.54, "DD-r²SCAN": 2.05, "HISS": 1.91, "r²SCAN": 1.14}, "barrier_rests_on_an_extended_curve_in": "HSE06, DD-r²SCAN, HISS and r²SCAN", "Marcus's_barrier_eV": {"HSE06": 0.44, "DD-r²SCAN": 0.83, "HISS": 0.6, "r²SCAN": 0.23}, "emitted_light_eV": {"HSE06": 1.01, "DD-r²SCAN": 1.47, "HISS": 1.29, "r²SCAN": 0.68}, "its_width_at_0_K_eV": {"HSE06": 0.49, "DD-r²SCAN": 0.48, "HISS": 0.48, "r²SCAN": 0.46}, "absorbed_light_that_frees_the_carrier_eV": {"HSE06": 2.11, "DD-r²SCAN": 2.71, "HISS": 2.6, "r²SCAN": 1.64}, "doubts_on_the_cross_section": "An attractive centre often captures much faster through its hydrogen-like states.", "direct_multiphonon_cross_section_at_300_K_cm²": {"HSE06": 1.7e-17, "DD-r²SCAN": 5e-20, "HISS": 7.5e-19, "r²SCAN": 2.3e-16}, "its_range_among_the_hybrids_in_decades": 2.5, "in_HSE06": {"coupling_eV_per_u½Å": 0.011, "coupling_taken_at": "Hg_Si(-1)", "Sommerfeld_factor_at_300_K": 41.0, "coefficient_at_300_K_cm³_per_s": 2e-10, "cross_section_cm²": {"150 K": 2.5e-17, "450 K": 1.9e-17}, "its_activation_energy_near_300_K_eV": 0.0}}, "agreement_between_methods": {"the_level_lies": {"in the gap's lower half": "HSE06, DD-r²SCAN, HISS and r²SCAN"}, "the_lower_barrier_on_the_curves_is": {"the hole's": "HSE06, DD-r²SCAN, HISS and r²SCAN"}, "the_electron's_capture_is": {"inverted": "HSE06, DD-r²SCAN, HISS and r²SCAN"}, "the_hole's_capture_is": {"inverted": "HSE06, DD-r²SCAN, HISS and r²SCAN"}, "range_of_λ_among_the_hybrids_as_percent_of_its_mean": 17}, "atoms_in_HSE06": {"orbital_that_takes_the_carrier": "By Löwdin's projections at x = 0.5 and one k-point, which can make like atoms differ, it has 42% on N4 (mostly p), 15% on Hg1 (mostly d), 10% on N3 (mostly p), 7% on N6 (mostly p), 6% on N2 (mostly p) and 6% on N1 (mostly p), and 3% on the half of the atoms that is furthest from the defect.", "bonds_and_near_distances_that_change_most_Å_from_-1_to_-2": ["Si1–N4 1.693 → 1.637", "Si4–N4 1.681 → 1.633", "N3–Hg1 2.070 → 2.116", "N5–Si1 1.733 → 1.761", "N3–Si2 1.663 → 1.639", "Si3–N3 1.663 → 1.639"], "columns": "atom | place at x = 0, in Å from the defect's middle | move to x = 1, in Å | moments at x = 0 and 1, in μB | Bader charges likewise", "nearest_atoms": ["Hg1 | 0.00 0.00 0.00 | 0.02 -0.03 0.00 | 0.18 0.00 | 0.93 0.85", "N1 | 0.93 0.44 -1.79 | 0.00 0.03 -0.02 | 0.05 0.00 | -2.12 -2.17", "N2 | 0.93 0.44 1.79 | 0.00 0.03 0.02 | 0.05 0.00 | -2.12 -2.17", "N3 | -1.98 0.61 0.00 | 0.00 0.06 0.00 | 0.08 0.00 | -2.10 -2.20", "N4 | -0.36 -2.13 0.00 | 0.00 -0.01 0.00 | 0.40 0.00 | -1.84 -2.20", "N5 | 2.48 -1.84 0.00 | 0.00 -0.02 0.00 | 0.01 0.00 | -2.38 -2.39", "Si1 | 1.14 -2.93 0.00 | -0.05 0.01 0.00 | 0.03 0.00 | 3.19 3.19", "Si2 | -2.59 1.06 1.48 | 0.01 0.01 -0.01 | 0.01 0.00 | 3.20 3.20", "Si3 | -2.59 1.06 -1.48 | 0.01 0.01 0.01 | 0.01 0.00 | 3.20 3.20", "Si4 | -1.99 -2.54 0.00 | 0.05 -0.03 0.00 | 0.02 0.00 | 3.20 3.20", "N6 | -1.80 -4.26 -0.01 | -0.07 -0.04 0.00 | 0.07 0.00 | -2.35 -2.40"]}, "curves_in_HSE06": {"columns": "x | Q in u½Å | the cell's energy in eV above its own minimum, of Hg_Si(-1) | of Hg_Si(-2). Brackets mark a point that the curve leaves out, as one charge's electrons are changing their state there or before it, and a dash one that wasn't obtained.", "points": ["-2.92 | -2.74 | 2.593 | 5.120", "-2.13 | -2.00 | 1.394 | 3.338", "-1.38 | -1.30 | 0.596 | 1.981", "-0.66 | -0.62 | 0.138 | 0.986", "0.00 | 0.00 | 0.000 | 0.364", "0.25 | 0.23 | 0.020 | 0.206", "0.50 | 0.47 | 0.080 | 0.092", "0.75 | 0.70 | 0.181 | 0.023", "1.00 | 0.94 | 0.323 | 0.000", "1.61 | 1.51 | (0.815) | 0.144", "2.25 | 2.11 | – | 0.607", "2.89 | 2.71 | – | 1.407", "3.54 | 3.32 | – | 2.608"]}, "host_crystal": {"primitive_cell_Å": ["0.0000 0.0000 -2.9061", "3.8027 -6.5865 0.0000", "-7.6055 0.0000 0.0000"], "supercell_matrix": [[0, 2, 1], [0, 1, -1], [-4, -1, 0]], "nearest_image_Å": 13.2, "means_over_directions_in_r²SCAN": {"optical_permittivity": 4.02, "static_permittivity": 7.75, "mean_longitudinal_optical_phonon_meV": 130}, "masses_of_one_band_and_valley_in_HSE06": {"electron": {"density_of_states": 0.71, "harmonic_mean": 0.47}, "hole": {"density_of_states": 1.0, "harmonic_mean": 0.96}}}, "run_times": ["HSE06 relaxation and search for lower electronic states in our DFT code, 2 runs (168 atoms): 16 to 21 s each on one H200.", "HSE06 relaxation and search for lower electronic states in our DFT code (168 atoms): 28 s on one H100.", "HSE06 in our DFT code: both charges' relaxations, the points of both curves, and the searches for lower electronic states (168 atoms): 129 s on one H200.", "HSE06 relaxation of the perfect supercell, and band edges in the primitive cell, in our DFT code (168 atoms): 27 s on one H200.", "HSE06 electron–phonon couplings with the band edges in our DFT code (168 atoms): 99 s on one H200.", "DD-r²SCAN in our DFT code: both charges' relaxations, the points of both curves, and the searches for lower electronic states (168 atoms): 180 s on one H200.", "DD-r²SCAN relaxation of the perfect supercell, and band edges in the primitive cell, in our DFT code (168 atoms): 17 s on one H200.", "HISS in our DFT code: both charges' relaxations, the points of both curves, and the searches for lower electronic states (168 atoms): 209 s on one H200.", "HISS relaxation of the perfect supercell, and band edges in the primitive cell, in our DFT code (168 atoms): 37 s on one H200.", "r²SCAN in our DFT code: both charges' relaxations, the points of both curves, and the searches for lower electronic states (168 atoms): 347 s on 32 vCPUs (AMD EPYC).", "r²SCAN relaxation of the perfect supercell, and band edges in the primitive cell, in our DFT code (168 atoms): 12 s on 32 vCPUs (AMD EPYC)."]}